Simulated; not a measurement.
{"formula": "CaMn2Si2C", "space_group": "P4/mmm", "property": "magnetocrystalline anisotropy and orbital moments", "method": {"name": "r²SCAN with spin–orbit coupling, in the projected form, by second variation, summed by tetrahedra, without the spins' canting", "program": "dft", "known_error": "On 20 ferromagnetic metals in our tests, given their measured structures and orders, it had the measured easy direction for 16 and the anisotropy constant within a factor of two for 10, but another order can reverse its sign. r²SCAN has no unique form for spins that can tilt. On 60 random magnets with small cells, in the DFT code but with smearing, older PAW data and coarser k-meshes, the spin–orbit part in its multicollinear form, which we trust less, differed from the projected form's by a median of 21%, and had the other sign for 6."}, "notes": ["The anisotropy is for 0 K, and includes the dipolar energy. We haven't tested the orbital moments against measurements.", "The remaining notes are on the crystal's structure and ground state.", "r²SCAN can give a metal moments that are too large, or that the real one lacks, and can choose the wrong order."], "structure": {"cell": {"a": 3.993, "c": 5.393}, "sites": [["Ca", "1a", 0, 0, 0], ["Mn", "2e", 0, 0.5, 0.5], ["Si", "2h", 0.5, 0.5, 0.224], ["C", "1b", 0, 0, 0.5]], "relaxed_in": "r²SCAN", "starting_structure": "a calculated one, made by putting other elements into a structure from the Materials Project or the Crystallography Open Database and relaxing it with the learned potential PET-OMat"}, "values": {"anisotropy_constant_MJ_per_m3": 0.49, "anisotropy_energy_meV_per_magnetic_atom": 0.13, "easy_axis": "c", "direction_is_clear_of_the_k_point_error": true, "orbital_moments_μB": {"spins along c": {"Mn": 0.02, "Si": -0.002, "C": -0.004}, "spins along a": {"Mn": 0.01, "Si": -0.001, "C": 0.001}}}, "ground_state": {"method": "r²SCAN", "program": "dft", "energy_above_hull_meV_per_atom": 139, "magnetic_order": "antiferromagnetic"}, "notes_on_the_results": {"notes": ["In the calculated order, spins are parallel out to 3.99 Å, and opposed in all of the Mn–Mn pairs at 5.39 Å and in none at 5.65 Å. The real crystal's pattern can be another.", "Spin–orbit coupling is added to the collinear state by second variation. In r²SCAN the spin moments within atomic spheres are Mn ±2.50, Si ±0.09, C ±0.34 μB. The magnetic atoms are taken to be those of Mn.", "The easy axis is c. Spins at right angles to it, along a, cost 0.132 meV per magnetic atom more, so K = 0.49 MJ/m³, to within about 0.01 from the k-points and how they are summed.", "In meV per magnetic atom, the energy along a less that along c is made of +0.225 from spin–orbit coupling in second variation with smearing, +0.000 from removing the smearing and −0.093 from the dipolar fields between the atoms (without a sample's shape). Half the change in each element's spin–orbit energy is Ca +0.004, Mn +0.220, Si −0.001, C −0.001. That splits what two elements cause together equally between them, and would add up to the first part if second order were exact.", "Orbital moments are means over a site's atoms, projected on orthogonalised (Löwdin) atomic orbitals, in second variation, and positive where parallel to the atom's spin.", "The dipolar part is summed over the spin density of the run without spin–orbit coupling. It leaves out each atom's field on itself, taking an atom to be all the points that lie nearest to it. With touching spheres as the atoms, it would be −0.081 meV per magnetic atom, in place of −0.093.", "In its projected form, r²SCAN sees the spin density only along the direction that is being tested, so a tilt of the spins away from that direction has no exchange field. Symmetry lets the spins cant when they lie along some of these directions. The projected form leaves out the energy of that canting, which can exceed the whole anisotropy, and reverse its sign.", "The finest k-mesh has 2,304 points. The directions' energies are summed on it by tetrahedra, which have no smearing but converge more slowly with the k-mesh. The density, the spin and orbital moments and the elements' shares have a Gaussian smearing of 0.1 eV. The PAW data and the cutoff, of 528 eV, are the defaults of the DFT code."]}, "run_times": {"this_property": ["r²SCAN single point (12 atoms, 288 k-points, spin-polarised): 17 s on 4 vCPUs (Intel Xeon).", "NumPy and SciPy, dipolar sum over the spin density: 5 s on 4 vCPUs (Intel Xeon).", "r²SCAN single point with force-theorem magnetic anisotropy, continued from the converged state (12 atoms, 288 k-points, 2,304-point k-mesh for the non-self-consistent bands, spin-polarised): 3.6 min on 4 vCPUs (Intel Xeon).", "Together these used 16 vCPU-minutes."]}}